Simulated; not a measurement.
{"formula": "La2MgIn", "space_group": "Pmmm", "property": "relaxed structure and formation energy", "method": {"name": "r²SCAN", "program": "dft", "known_error": "On alloys and other crystals with few anions or none in our tests, it missed measured formation enthalpies by 0.05 eV per atom and volumes by 1.5% on average. Its competing phases and elements may have used any of our builds. Put on one zero, their energies agreed within 0.13 meV per atom in nine of ten, but about one magnetic run in fifty ended in another state."}, "notes": ["A learned potential took the relaxation's first steps, and DFT finished it. No distortion of lower symmetry was looked for, except any that an order of spins or orbitals brings, so the crystal may be unstable against one.", "The hull is built from a list of measured and predicted phases of these elements, in the same method. Most of those were relaxed by a learned potential and then loosely by DFT, which in a few left the potential's cell as it was.", "The states at the Fermi level are averaged over about 0.1 eV.", "The formation energy is relative to double hcp La, hcp Mg and tetragonal In."], "values": {"formation_energy_eV_per_atom": -0.386, "energy_above_hull_meV_per_atom": 38, "cohesive_energy_eV_per_atom": 3.38, "band_gap_eV": 0.0, "states_at_fermi_level_per_eV_per_atom": 0.84, "unenhanced_sommerfeld_coefficient_mJ_per_K2_per_mol_of_atoms": 1.97, "density_g_per_cm3": 5.61, "volume_Å3_per_atom": 30.88, "magnetic_order": "none", "dimensions_of_bonding": 3, "is_polar": false, "nearest_neighbours_Å": {"La–In": 3.42, "La–Mg": 3.52}, "neighbours": {"La": "4 In at 3.42 Å, 4 La (1 at 3.42, 2 at 3.69 and 1 at 3.82 Å) and 4 Mg at 3.52 Å [cuboctahedron]", "Mg": "8 La at 3.52 Å, 2 In at 3.62 Å and 2 Mg at 3.69 Å [cuboctahedron]", "In": "8 La at 3.42 Å, 2 Mg at 3.62 Å and 2 In at 3.69 Å [cuboctahedron]"}, "lowest_mixture_of_other_formulas": [{"formula": "LaMgIn", "space_group": "P-62m", "share_of_atoms": 0.45, "formation_energy_eV_per_atom": -0.542, "structure_is_by_analogy": true}, {"formula": "La3In", "space_group": "P6_3/mmc", "share_of_atoms": 0.4, "formation_energy_eV_per_atom": -0.392, "structure_is_by_analogy": true}, {"formula": "LaMg2", "space_group": "Fd-3m", "share_of_atoms": 0.15, "formation_energy_eV_per_atom": -0.15, "structure_is_by_analogy": true}], "energy_above_that_mixture_meV_per_atom": 38}, "structure": {"cell": {"a": 3.693, "b": 4.615, "c": 7.247}, "sites": [["La", "2q", 0, 0, 0.2638], ["Mg", "1f", 0.5, 0.5, 0], ["In", "1h", 0.5, 0.5, 0.5]], "relaxed_in": "r²SCAN", "before_relaxation": {"source": "a calculated one from the Alexandria database", "space_group": "Pmmm", "cell": {"a": 3.623, "b": 4.633, "c": 7.306}, "sites": [["La", "2q", 0, 0, 0.26], ["Mg", "1f", 0.5, 0.5, 0], ["In", "1h", 0.5, 0.5, 0.5]]}}, "notes_on_the_results": {"notes": ["Another structure of this formula, one built by analogy with a form of Pr₂MgIn, in space group Fm-3m, lies 27 meV per atom below the crystal. That structure has a formation energy of −0.412 eV per atom and 31.0 Å³ per atom, and is listed with 4 atoms in its primitive cell. On its own mesh of k-points, that structure's gap is zero in r²SCAN.", "The La₃In in the mixture lies 6 meV per atom below a measured form, which is in space group Pm-3m (COD 1538828).", "No lower state came from starting with parallel or opposed spins. The first, coarse run had moments, which died in the relaxation."]}, "run_times": {"relaxation_and_ground_state": ["The learned potential PET-MAD, first guess at the structure, which DFT may not use (4 atoms): 8 s on 4 vCPUs (AMD EPYC).", "r²SCAN single point, 11 runs: from 6 s (4 atoms, 280 k-points, light settings) to 35 s (8 atoms, 128 k-points, spin-polarised, light settings) on 4 vCPUs (Intel Xeon), summing to 3.9 min.", "r²SCAN relaxation, 3 runs (4 atoms): from 19 s (320 k-points, spin-polarised, 6 steps) to 21 s (1,694 k-points, 5 steps) on 16 vCPUs (Intel Xeon), summing to 60 s.", "r²SCAN single point with band energies (4 atoms, 378 k-points, bands at 318 k-points): 28 s on 4 vCPUs (Intel Xeon).", "Together these used 34 vCPU-minutes."]}}